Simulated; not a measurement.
{"formula": "RhSi", "space_group": "P2_13", "property": "surface energy and work function", "of": {"face": "(2 1 0)", "termination": "Si, with Si at 0.66 Å beneath it as cut"}, "method": {"name": "r²SCAN on a slab", "program": "dft", "known_error": "In our r²SCAN tests, work functions were 0.2 eV too low on average and up to 0.7 (37 faces of 16 crystals), and five elements' mean surface energies within 21% of measurement; compounds' are untested."}, "notes": ["The surface stress is rough: in our test on one face of a metal, it went from 0.8 to 1.9 N/m with the mesh and the thickness.", "The cut isn't flat, but goes round some atoms.", "The cut breaks 32.6 Rh–Si (2.48 to 2.53 Å) and 16.3 Rh–Rh (2.89 Å) bonds per nm², for the two new faces together.", "The slab is bare and stoichiometric. A learned potential (PET-OMat) chose its cut and starting positions, from which r²SCAN relaxed it. A reconstruction may have been missed, and no other thickness was tried.", "The remaining notes are on the crystal's structure and ground state.", "A real form can lie above another if it is made at high pressure or temperature. DFT can also misrank two forms, as r²SCAN puts rutile above anatase, and hcp Co above bcc."], "caution": "The crystal's structure or ground state is in some doubt; see the notes after the results.", "values": {"surface_energy_J_per_m2": 1.68, "work_function_eV": 4.91, "tensile_surface_stress_averaged_over_directions_N_per_m": 1.9, "outer_atoms_move_out_from_slab_middle_A": {"Si": -0.29}}, "structure": {"cell": {"a": 4.682}, "sites": [["Rh", "4a", 0.0974, 0.0974, 0.0974], ["Si", "4a", 0.408, 0.408, 0.408]], "relaxed_in": "r²SCAN", "starting_structure": "a calculated one from the Materials Project", "slab": {"atoms": 40, "thickness_A": 10.5, "surface_cell": {"a": 4.68, "b": 10.47, "gamma": 90.0}}}, "ground_state": {"method": "r²SCAN", "program": "dft", "energy_above_hull_meV_per_atom": 39, "magnetic_order": "none"}, "notes_on_the_results": {"notes": ["The remaining notes are on the crystal's structure and ground state.", "The crystal lies 39 meV per atom above another structure of this formula, one from the Materials Project in space group Pnma."]}, "run_times": {"this_property": ["The learned potential PET-OMat, first guess at the structure, which DFT may not use (8 atoms): 8 s on 4 vCPUs (Intel Xeon).", "The learned potential PET-OMat, screening and relaxations of candidate slabs, 3 runs (at most 112 atoms): from 45 s (1 face) to 2.2 min (8 faces) on 16 vCPUs (AMD EPYC), summing to 3.9 min.", "r²SCAN relaxation in a fixed cell, 2 runs (cell with vacuum, 5 steps): 1.9 min (32 atoms, 48 k-points) and 2.4 min (24 atoms, 64 k-points) on 4 vCPUs (Intel Xeon).", "r²SCAN relaxation in a fixed cell (40 atoms, 32 k-points, cell with vacuum, 6 steps): 6 s on one H100 GPU.", "r²SCAN single point, 6 runs: from 26 s (8 atoms, 2,016 k-points) to 4.3 min (32 atoms, 108 k-points, cell with vacuum) on 4 vCPUs, summing to 11 min.", "Together these used 2.1 vCPU-hours and 6 s of an H100.", "These runs were for 3 cuts of its faces together."]}}